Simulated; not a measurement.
{"formula": "SiO2", "space_group": "P3_221", "property": "point defect", "of": {"defect": "Sn on Si's site"}, "method": {"name": "DD-RSH-CAM supercell at one k-point, with the atoms relaxed from where r²SCAN left them after a search in PBEsol, and corrected for its size, with r²SCAN's changes of energy in a larger supercell of 162 atoms", "program": "VASP 6.6.1, with our DFT code for the band gap and the permittivities, and pydefect 0.10.1 for the correction", "known_error": "This sort of defect wasn't checked systematically, but donors' levels deeper than 0.1 eV were 0.4 eV from measured ones on average, and anion vacancies' 0.2 eV; those tests had no larger supercell and no relaxation in the hybrid. This method failed a later check on impurities of many sorts, though it would have passed without the cases in Ge. It missed 6 of 24 measured levels, and we allowed at most a fifth. With each missed one put at a band edge, it was off by 19% of the gap on average, and a guess of mid-gap by 28%. That leaves out 82 more, which it hadn't settled or hadn't been run for. Of the 17 in hosts other than Ge it missed 3, and was off by 14%, against that guess's 25%."}, "notes": ["Charges from +2 to −2 were calculated, in a supercell of 72 atoms whose images lie 9.8 Å apart. There, at one mean-value k-point, away from Γ, VASP relaxed 23 defect structures with PBEsol, and then, with r²SCAN, the best at each charge that the defect held. A relaxation stops, often at its first step in the second functional, once it is predicted to gain under 4 meV more in the first or 8 meV in the second, and that gain is counted. One that runs out of steps may have up to 50 meV left. The size correction (after Kumagai and Oba) uses a static permittivity of 4.4 to 4.6 by axis.", "An electron that might trap itself beside it wasn't sought.", "The remaining notes are on the crystal's structure and ground state.", "The gap in r²SCAN is typically 20 to 30% too narrow, by our tests."], "caution": "Some of these results are doubtful; see the notes after them.", "values": {"stable_charges": null, "transition_levels": null}, "structure": {"cell": {"a": 4.923, "c": 5.418}, "sites": [["Si", "3a", 0.4693, 0, "2/3"], ["O", "6c", 0.1448, 0.7315, 0.5483]], "relaxed_in": "r²SCAN", "starting_structure": "a measured one from the Crystallography Open Database"}, "ground_state": {"method": "r²SCAN", "program": "our DFT code", "energy_above_hull_meV_per_atom": 0, "magnetic_order": "none"}, "notes_on_the_results": {"notes": ["VASP then relaxed the perfect cell and five of the defect's structures in DD-RSH-CAM, on the same lattice. The perfect cell's atoms moved by up to 0.12 Å, which gained 1.12 eV, and the defect's structures were given the same moves beforehand. The valence-band top is the perfect cell's highest level, moved by r²SCAN's step from its k-point to the true top. The gap of 10.94 eV is DD-RSH-CAM's by our DFT code on r²SCAN's structure, plus the 0.09 eV by which relaxing widened it at the cell's k-point. DD-RSH-CAM's share of exact exchange falls from 100% at short range to 42% at long range, which is the inverse of the crystal's electronic permittivity, and is half way between at 0.3 Å.", "With r²SCAN, VASP also relaxed the states that are stable or nearly so in a larger supercell, of 162 atoms whose images lie 13.8 Å apart, and corrected them likewise. That changed their energies by −0.05 eV at +1, −0.04 eV at 0, −0.15 eV at −1 and +0.12 eV at −2. DD-RSH-CAM wasn't run in that cell, and its energies at those charges are given the same changes. A still larger cell might move a level by up to as much again, either way.", "Its levels in DD-RSH-CAM aren't settled, since not every run finished soundly.", "Counting from the valence-band top, the study from r²SCAN's energies, in HSE06's gap of 7.8 eV, has (+1/0) at 0.91 eV; (0/−1) at 6.09 eV; (−1/−2) at 6.26 eV. That puts (+1/0) 6.87 eV, (0/−1) 1.69 eV and (−1/−2) 1.52 eV below HSE06's conduction-band bottom. That study's energy at a charge of +1 isn't plain r²SCAN's, whose self-interaction tends to spread a carrier. The trapped hole's energy is taken from its orbital, as calculated in the same structure without that carrier.", "These further numbers aren't settled. A state at a charge of +2 isn't counted, since in the hybrid even the atoms far from the defect moved a long way. If it is counted, then by DD-RSH-CAM's own states, at +2, +1, 0, −1 and −2, (+2/+1) lies 0.71 eV above the valence-band top, (+1/0) lies 1.93 eV above the valence-band top and (0/−2) lies 2.45 eV below the conduction-band bottom.", "This defect has settled charges or levels only in r²SCAN, so no other functional confirms them."]}, "run_times": {"this_property": ["Our DFT code, r²SCAN DFPT permittivity and Born charges with their ground state (9 atoms, 5×5×5 k-mesh, further k-points of its own for the field's response): 7 s on 4 vCPUs (AMD EPYC 9R45).", "Our DFT code, RPA@r²SCAN dielectric matrix at one q-point with its ground state (9 atoms, 9 k-points, 1,021 empty bands, 150 eV screening cutoff): 10 s on 16 vCPUs (AMD EPYC).", "Our DFT code, DD-RSH-CAM single point (9 atoms, 4×4×4 k-mesh): 12 s on 16 vCPUs (AMD EPYC).", "Our DFT code, DD-RSH-CAM's screened stand-in single point with band energies (9 atoms, 4×4×4 k-mesh, bands at 3 k-points): 17 s on 16 vCPUs (AMD EPYC).", "Our DFT code, r²SCAN single point (9 atoms, 5×5×5 k-mesh): 3 s on 4 vCPUs (AMD EPYC).", "Our DFT code, HSE06 single point with band energies (9 atoms, 4×4×4 k-mesh, bands at 3 k-points): 11 s on 16 vCPUs (AMD EPYC).", "Our DFT code, r²SCAN single point with band energies (9 atoms, 180 k-points, bands at 4 k-points): 4 s on 4 vCPUs (AMD EPYC).", "Our DFT code, r²SCAN DFPT Γ-point phonons, permittivity and Born charges with their ground state (9 atoms, 5×5×5 k-mesh, further k-points of its own for the field's response): 11 s on 16 vCPUs (AMD EPYC).", "pydefect, finite-size charge corrections, 35 runs: 2 to 3 s each on 4 vCPUs, summing to 75 s.", "Its runs, timed or not, include those on the perfect crystal, and the semilocal search for the defect's structures."]}}